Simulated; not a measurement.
{"formula": "Ca5V3O12F", "space_group": "P6_3/m", "property": "relaxed structure and formation energy", "method": {"name": "r²SCAN", "program": "dft", "known_error": "On oxides and halides in our tests, it missed measured formation enthalpies by 0.07 eV per atom and volumes by 1% on average. Its competing phases and elements may have used any of our builds. Put on one zero, their energies agreed within 0.13 meV per atom in nine of ten, but about one magnetic run in fifty ended in another state."}, "notes": ["A learned potential took the relaxation's first steps, and DFT finished it. No distortion of lower symmetry was looked for, except any that an order of spins or orbitals brings, so the crystal may be unstable against one.", "The hull is built from a list of measured and predicted phases of these elements, in the same method. Most of those were relaxed by a learned potential and then loosely by DFT, which in a few left the potential's cell as it was.", "In our tests the cohesive energies of 22 transition metals missed by 0.4 eV per atom on average, and a compound carries its elements' errors in proportion.", "A label such as Ca1 counts that element's sites, in the structure's order.", "The formation energy is relative to fcc Ca, bcc V, O₂ molecules and F₂ molecules.", "In our tests on thirteen oxides of pentavalent V, the gap in r²SCAN was from 13% narrower than the measured one to 30% wider, and more often wider."], "values": {"formation_energy_eV_per_atom": -3.206, "energy_above_hull_meV_per_atom": 0, "cohesive_energy_eV_per_atom": 6.03, "band_gap_eV": 4.3, "gap_is_direct": false, "least_direct_gap_eV": 4.33, "density_g_per_cm3": 3.29, "volume_Å3_per_atom": 13.58, "magnetic_order": "none", "dimensions_of_bonding": 3, "is_polar": false, "nearest_neighbours_Å": {"V–O": 1.7, "Ca–O": 2.33, "Ca–F": 2.34}, "neighbours": {"Ca1": "9 O (3 at 2.38, 3 at 2.46 and 3 at 2.92 Å)", "Ca2": "6 O (5 at 2.33 to 2.45 and 1 at 2.92 Å) and 1 F at 2.34 Å [distorted CaO₆F pentagonal bipyramid]", "V": "4 O (3 at 1.70 and 1 at 1.73 Å) [VO₄ tetrahedron, angles 104 to 113°]", "O1 and O3": "1 V at 1.70 Å and 3 Ca (2 at 2.33 to 2.45 and 1 at 2.92 Å)", "O2": "1 V at 1.73 Å and 3 Ca (1 at 2.40 and 2 at 2.46 Å)", "F": "3 Ca at 2.34 Å"}, "shortest_distances_of_other_pairs_Å": {"Ca–V": 3.09, "Ca–Ca": 3.45}, "lowest_mixture_of_other_formulas": [{"formula": "Ca10V6O25", "space_group": "P-6", "share_of_atoms": 0.732, "formation_energy_eV_per_atom": -3.093, "structure_is_from": "the Materials Project"}, {"formula": "Ca2V2O7", "space_group": "P-1", "share_of_atoms": 0.196, "formation_energy_eV_per_atom": -3.016, "structure_is_from": "the Materials Project"}, {"formula": "CaF2", "space_group": "Fm-3m", "share_of_atoms": 0.071, "formation_energy_eV_per_atom": -4.245, "structure_is_from": "the Materials Project"}], "energy_above_that_mixture_meV_per_atom": -46}, "measured": ["Measured on Ca5V3O12F (P-1): volume 13.58 Å³/atom (diffraction)."], "structure": {"cell": {"a": 9.74, "c": 6.943}, "sites": [["Ca", "4f", "1/3", "2/3", 0.0018], ["Ca", "6h", 0.2437, 0.006, 0.25], ["V", "6h", 0.4002, 0.3711, 0.25], ["O", "6h", 0.1706, 0.6769, 0.25], ["O", "6h", 0.5281, 0.1329, 0.25], ["O", "12i", 0.0883, 0.3358, 0.5568], ["F", "2a", 0, 0, 0.25]], "relaxed_in": "r²SCAN", "before_relaxation": {"source": "a calculated one from the Alexandria database", "space_group": "P6_3/m", "cell": {"a": 10.038, "c": 6.903}, "sites": [["Ca", "4f", "1/3", "2/3", 0.0023], ["Ca", "6h", 0.2493, 0.0204, 0.25], ["V", "6h", 0.4046, 0.3763, 0.25], ["O", "6h", 0.1661, 0.6603, 0.25], ["O", "6h", 0.5305, 0.1375, 0.25], ["O", "12i", 0.0839, 0.3363, 0.5526], ["F", "2a", 0, 0, 0.25]]}}, "notes_on_the_results": {"notes": ["Through its 9 O, Ca1 shares faces with 2 Ca, edges with 6 Ca and 3 V, and corners with 3 V. Through its 6 O and 1 F, Ca2 shares edges with 4 Ca and 1 V, and corners with 6 Ca and 4 V. Through its 4 O, V shares edges with 3 Ca, and corners with 6 Ca.", "Another structure of this formula, a measured one (COD 2102794) in space group P-1, lies 1 meV per atom below the crystal, which counts as a tie, and has nearly the same volume.", "No moments survive from a start with parallel spins.", "The band gap is indirect, from H to a point near k = (0, 0, 0.36). The least direct gap lies at H. Here k is in the reciprocal axes of the conventional cell."]}, "run_times": {"relaxation_and_ground_state": ["The learned potential PET-OMat, first guess at the structure, which DFT may not use (42 atoms): 7 s on 4 vCPUs (Intel Xeon).", "r²SCAN single point, 2 runs (42 atoms): 13 s (96 k-points) and 17 s (36 k-points, spin-polarised) on 16 vCPUs (AMD EPYC).", "r²SCAN relaxation (42 atoms, 36 k-points, 7 steps): 23 s on 16 vCPUs (AMD EPYC).", "r²SCAN single point with band energies, 2 runs (42 atoms, 36 k-points): 24 s (bands at 31 k-points) and 32 s (bands at 49 k-points) on 16 vCPUs (AMD EPYC).", "Together these used 30 vCPU-minutes."]}}